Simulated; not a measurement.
{"formula": "Ni6PdAl", "space_group": "P4/mmm", "property": "relaxed structure and formation energy", "method": {"name": "r²SCAN", "program": "dft", "known_error": "On magnetic metals in our tests, it missed measured formation enthalpies by 0.08 eV per atom and volumes by 2% on average. Its competing phases and elements may have used any of our builds. Put on one zero, their energies agreed within 0.13 meV per atom in nine of ten, but about one magnetic run in fifty ended in another state."}, "notes": ["A learned potential took the relaxation's first steps, and DFT finished it. No distortion of lower symmetry was looked for, except any that an order of spins or orbitals brings, so the crystal may be unstable against one.", "The hull is built from a list of measured and predicted phases of these elements, in the same method. Most of those were relaxed by a learned potential and then loosely by DFT, which in a few left the potential's cell as it was.", "In our tests the cohesive energies of 22 transition metals missed by 0.4 eV per atom on average, and a compound carries its elements' errors in proportion.", "The states at the Fermi level are averaged over about 0.1 eV.", "A label such as Ni1 counts that element's sites, in the structure's order.", "The formation energy is relative to ferromagnetic fcc Ni, fcc Pd (ferromagnetic in r²SCAN, unlike the real metal; the moments lower that metal by about 10 meV per Pd atom) and fcc Al.", "Our list of phases has no other structure of this formula, so none was compared.", "The relaxed crystal is itself among the listed phases, one from the Materials Project.", "r²SCAN can give a metal moments that are too large, or that the real one lacks, and can choose the wrong order."], "structure": {"cell": {"a": 3.574, "c": 7.112}, "sites": [["Ni", "1a", 0, 0, 0], ["Ni", "1b", 0, 0, 0.5], ["Ni", "4i", 0, 0.5, 0.2574], ["Pd", "1c", 0.5, 0.5, 0], ["Al", "1d", 0.5, 0.5, 0.5]], "relaxed_in": "r²SCAN", "before_relaxation": {"source": "a calculated one from the Materials Project", "space_group": "P4/mmm", "cell": {"a": 3.594, "c": 7.233}, "sites": [["Ni", "1a", 0, 0, 0], ["Ni", "1b", 0, 0, 0.5], ["Ni", "4i", 0, 0.5, 0.2601], ["Pd", "1c", 0.5, 0.5, 0], ["Al", "1d", 0.5, 0.5, 0.5]]}}, "values": {"formation_energy_eV_per_atom": -0.165, "energy_above_hull_meV_per_atom": 96, "cohesive_energy_eV_per_atom": 4.62, "band_gap_eV": 0.0, "states_at_fermi_level_per_eV_per_atom": 0.94, "unenhanced_sommerfeld_coefficient_mJ_per_K2_per_mol_of_atoms": 2.2, "density_g_per_cm3": 8.87, "volume_Å3_per_atom": 11.36, "magnetic_order": "ferromagnetic", "kind_of_order_is_decided_in_this_method": true, "net_moment_μB_per_formula_unit": 3.4, "dimensions_of_bonding": 3, "is_polar": false, "nearest_neighbours_Å": {"Ni–Al": 2.48, "Ni–Ni": 2.48, "Ni–Pd": 2.53}, "neighbours": {"Ni1": "4 Pd at 2.53 Å and 8 Ni at 2.56 Å [cuboctahedron]", "Ni2": "8 Ni at 2.48 Å and 4 Al at 2.53 Å [cuboctahedron]", "Ni3": "8 Ni (2 at 2.48, 4 at 2.53 and 2 at 2.56 Å), 2 Al at 2.48 Å and 2 Pd at 2.56 Å [cuboctahedron]", "Pd": "12 Ni (4 at 2.53 and 8 at 2.56 Å) [cuboctahedron]", "Al": "12 Ni (8 at 2.48 and 4 at 2.53 Å) [cuboctahedron]"}, "shortest_distances_of_other_pairs_Å": {"Pd–Al": 3.56, "Pd–Pd": 3.57, "Al–Al": 3.57}, "lowest_mixture_of_other_formulas": [{"formula": "Ni", "share_of_atoms": 0.562}, {"formula": "Ni3Al", "space_group": "Pm-3m", "share_of_atoms": 0.25, "formation_energy_eV_per_atom": -0.424, "structure_is_from": "the Materials Project"}, {"formula": "Pd2Al", "space_group": "Pnma", "share_of_atoms": 0.188, "formation_energy_eV_per_atom": -0.828, "structure_is_from": "the Materials Project"}], "energy_above_that_mixture_meV_per_atom": 96}, "run_times": {"relaxation_and_ground_state": ["The learned potential PET-OMat, first guess at the structure, which DFT may not use (8 atoms): 12 s on 4 vCPUs (AMD EPYC).", "r²SCAN single point, 9 runs (8 atoms): from 8 s (486 k-points, light settings) to 39 s (968 k-points, spin-polarised) on 4 vCPUs (AMD EPYC), summing to 2.5 min.", "r²SCAN single point, 4 runs (16 atoms, spin-polarised, light settings): from 18 s (256 k-points) to 54 s (243 k-points) on 16 vCPUs (AMD EPYC), summing to 2.4 min.", "r²SCAN relaxation (8 atoms, 432 k-points, spin-polarised, 5 steps): 10 s on 16 vCPUs (AMD EPYC).", "r²SCAN single point, 2 runs (8 atoms, 486 k-points, spin-polarised, light settings): 84 to 86 s each on 4 vCPUs (AMD EPYC).", "r²SCAN single point, 4 runs (16 atoms, spin-polarised): from 41 s (256 k-points, light settings) to 5.3 min (243 k-points, light settings) on 16 vCPUs (AMD EPYC), summing to 8.6 min.", "r²SCAN relaxation (16 atoms, 224 k-points, spin-polarised, 5 steps): 1.8 min on 16 vCPUs (AMD EPYC).", "r²SCAN single point with band energies (8 atoms, 968 k-points, bands at 234 k-points, spin-polarised): 18 s on 16 vCPUs (AMD EPYC).", "Together these used 3.9 vCPU-hours."]}}